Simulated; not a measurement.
{"formula": "RbNdTe2", "space_group": "R-3m", "property": "phonon spectrum", "method": {"name": "harmonic phonons by finite displacements in r²SCAN+rVV10", "program": "Our DFT code for the forces and phonopy 4.13 for the interpolation, with our own scripts for the force constants and sums", "known_error": "In our tests of r²SCAN on insulators without moments, the highest optical frequency at Γ, without any longitudinal shift, was typically 1.3% from the measured one (91 crystals) and the entropy at 298 K 1.2% (62), with nine in ten within about 6 and 4%, but one soft polar mode was 30% too low."}, "notes": ["The force constants are from frozen waves at 8 distinct wavevectors, on a superlattice that is at least 18 Å across.", "The LO–TO splitting is from Born charges and ε∞ found by perturbation theory in our DFT code with r²SCAN.", "The optical frequencies at Γ are without the shift of the longitudinal modes.", "The sums over the modes are given whether or not the crystal survives to each temperature, and leave out anharmonicity and thermal expansion.", "The sums also lack the part of the 4f electrons that are held in the core.", "An instability between the calculated wavevectors could be missed, as could a weak one to a uniform strain.", "The Debye temperature is that of a Debye spectrum with the same mean frequency, and can lie far from the usual one, which rests on the sound waves.", "The dispersion's lines are in the reciprocal axes of the conventional cell, and run from Γ up to the wave that doubles the primitive cell. A point with * is interpolated, which is least sure for the lowest branches, and can make a real mode imaginary. At ζ = 0 the longitudinal modes have their shift for that direction.", "Wavevectors q are in the reciprocal axes of the conventional cell.", "Our tests of these vibrations against measurement had no crystal with a partly filled 4f shell in the core.", "The values leave out spin–orbit coupling.", "The remaining notes are on the crystal's structure and ground state.", "Nd is calculated as trivalent, with its 4f electrons held in the core, so their moment and levels are left out. Its PAW file is pslibrary's, regenerated with an added f projector that was set by agreement with VASP.", "The gap in r²SCAN+rVV10 is typically 20 to 30% too narrow, by our tests.", "With spin–orbit coupling a gap in r²SCAN+rVV10 is usually too narrow, so it needn't be nearer the real one than the gap without.", "The ground state's values with spin–orbit coupling are our DFT code's without it, plus the changes that VASP finds in r²SCAN, since our DFT code can't add it with our PAW files that hold 4f electrons in the core."], "caution": "The crystal's structure or ground state is in some doubt; see the notes after the results.", "structure": {"cell": {"a": 4.608, "c": 25.35}, "sites": [["Rb", "3a", 0, 0, 0], ["Nd", "3b", 0, 0, 0.5], ["Te", "6c", 0, 0, 0.2361]], "relaxed_in": "r²SCAN+rVV10", "starting_structure": "a measured one from the Crystallography Open Database"}, "values": {"has_imaginary_modes": false, "highest_frequency_cm-1": 161, "optical_frequencies_at_gamma_cm-1": [68, 68, 93, 93, 98, 104, 104, 115, 147], "highest_longitudinal_frequency_at_gamma_cm-1": 161, "frequencies_at_zone_boundary_cm-1": {"q = (0, 0, 3/2)": [30, 30, 46, 56, 56, 82, 98, 98, 103, 103, 132, 160], "q = (0, 1/2, 1)": [44, 45, 66, 72, 81, 92, 97, 99, 106, 114, 115, 144], "q = (1/2, 0, 1/2)": [56, 56, 59, 75, 77, 81, 98, 104, 104, 112, 119, 143]}, "dispersion_cm-1": {"(ζ, 0, 0)": {"ζ = 0": [0, 0, 0, 68, 68, 93, 93, 98, 104, 115, 147, 156], "ζ = 3/8*": [51, 51, 60, 67, 76, 88, 98, 102, 104, 115, 118, 147], "ζ = 3/4": [29, 32, 51, 70, 81, 92, 93, 103, 106, 113, 130, 142], "ζ = 9/8*": [27, 35, 44, 57, 65, 87, 97, 97, 103, 117, 133, 153], "ζ = 3/2": [44, 45, 66, 72, 81, 92, 97, 99, 106, 114, 115, 144]}, "(ζ, ζ, 0)": {"ζ = 0": [0, 0, 0, 68, 68, 93, 93, 98, 104, 115, 147, 156], "ζ = 1/6*": [34, 50, 62, 67, 72, 84, 96, 100, 113, 114, 127, 145], "ζ = 1/4": [45, 57, 60, 75, 87, 92, 94, 96, 112, 114, 123, 136], "ζ = 1/3*": [54, 64, 65, 72, 86, 89, 96, 100, 111, 114, 128, 128], "ζ = 1/2": [44, 45, 66, 72, 81, 92, 97, 99, 106, 114, 115, 144]}, "(0, 0, ζ)": {"ζ = 0": [0, 0, 0, 68, 68, 93, 93, 104, 104, 113, 115, 161], "ζ = 3/8*": [10, 10, 15, 67, 67, 94, 94, 104, 104, 105, 121, 161], "ζ = 3/4*": [19, 19, 29, 63, 63, 95, 95, 96, 104, 104, 127, 161], "ζ = 9/8*": [27, 27, 41, 58, 58, 86, 97, 97, 103, 103, 131, 160], "ζ = 3/2": [30, 30, 46, 56, 56, 82, 98, 98, 103, 103, 132, 160]}}, "density_of_states": {"bin_width_cm-1": 10, "percent_of_modes": [0, 0, 1, 4, 7, 6, 13, 8, 8, 13, 11, 15, 3, 4, 5, 1, 0]}, "mean_frequency_cm-1": 89, "mean_frequency_by_element_cm-1": {"Rb": 76, "Nd": 96, "Te": 92}, "debye_temperature_of_the_mean_frequency_K": 171, "widest_gap_cm-1": 0, "zero_point_energy_meV_per_atom": 16.5, "vibrational_free_energy_meV_per_atom": {"50 K": 15, "100 K": 6, "200 K": -26, "298 K": -70, "600 K": -251, "1000 K": -550}, "vibrational_entropy_J_per_K_mol_atoms": {"50 K": 9.4, "100 K": 22.4, "200 K": 38.3, "298 K": 48.0, "600 K": 65.3, "1000 K": 78.0}, "isochoric_heat_capacity_J_per_K_mol_atoms": {"50 K": 14.9, "100 K": 21.6, "200 K": 24.0, "298 K": 24.5, "600 K": 24.8, "1000 K": 24.9}, "isochoric_specific_heat_at_298_K_J_per_g_K": 0.202, "mean_on_site_force_constant_N_per_m": {"Rb": 31, "Nd": 91, "Te": 70}, "rms_displacement_along_one_axis_at_298_K_Å": {"Rb": 0.141, "Nd": 0.109, "Te": 0.111}, "rms_displacement_along_one_axis_at_0_K_Å": {"Rb": 0.053, "Nd": 0.039, "Te": 0.041}, "rms_displacement_by_axis_at_298_K_Å": {"Rb": {"c": 0.129, "perpendicular to c": 0.147}, "Nd": {"c": 0.119, "perpendicular to c": 0.104}, "Te": {"c": 0.111, "perpendicular to c": 0.111}}}, "ground_state": {"method": "r²SCAN+rVV10", "program": "our DFT code", "energy_above_hull_meV_per_atom": 0, "magnetic_order_without_4f_moments": "none"}, "notes_on_the_results": {"notes": ["The zone's boundary is listed only where a wave doubles the cell. The softest mode there has 57% of its kinetic energy on Te and 43% on Nd, and moves the atoms mostly perpendicular to c. Nd moves furthest.", "The spectrum has no gap wider than 6 cm⁻¹.", "The remaining notes are on the crystal's structure and ground state.", "The ground state's band edges weren't searched for again with spin–orbit coupling, so its gap with that may be too wide."]}, "run_times": {"this_property": ["Our DFT code, r²SCAN+rVV10 single point, 7 runs (4 atoms, 256 k-points): 11 to 37 s each on 4 vCPUs (AMD EPYC), summing to 3.3 min.", "Our DFT code, r²SCAN+rVV10 single point, 27 runs: from 16 s (8 atoms, 128 k-points) to 56 s (16 atoms, 64 k-points) on 16 vCPUs (AMD EPYC), summing to 15 min.", "Our DFT code, r²SCAN DFPT permittivity and Born charges with their ground state (4 atoms, 108 k-points, 864-point k-mesh for the field's response in a reduced basis, 1,176-point k-mesh for the sum of the electric susceptibility): 4.4 min on 4 vCPUs (AMD EPYC).", "phonopy, phonon spectrum and thermal properties from given force constants (4 atoms): 2 s on 4 vCPUs (AMD EPYC).", "phonopy, phonon density of states from given force constants (4 atoms): 2 s on 4 vCPUs (AMD EPYC).", "phonopy, phonon dispersion from given force constants (4 atoms): 2 s on 4 vCPUs (AMD EPYC).", "Together these used 4.4 vCPU-hours."]}}